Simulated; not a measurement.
{"formula": "LaOsGeSi", "space_group": "P2_1/m", "property": "orbital make-up of the electronic states", "method": {"name": "r²SCAN, with Löwdin's projections of the states", "program": "our DFT code", "known_error": "In our tests on 61 crystals, our DFT code and VASP agreed within 0.05 eV on a centre and 1 point on a share nine times in ten, but another choice of orbitals often changes a share by 10 to 60% of itself, and typically moves a centre by 0.1 eV, or by 0.3 for an early metal's d and 0.7 for a metal's p."}, "notes": ["Our DFT code projects the states on free atoms' orbitals, made orthogonal by Löwdin's method, and our own script averages over energy, so counts and shares are approximate.", "A shell's centre is the mean energy of the middle 80% of its filled states, over all its element's atoms, and its marks are the means around their 10% and 90% points. Its count includes its share of the bonds, so a formally empty shell has one too.", "Energies are from the Fermi level, and states are counted down to −12 eV, or −17 for La 5d, Ge 4s, Ge 4p and Si 3p. A shell may have gaps between its marks, so its centre is a mean and needn't be a level. Weight in a distant band can pull a mark far out, and the centre too.", "Densities of states are of both spins, and are converged to about 5%, except beside narrow peaks and in dips. Those at the Fermi level are averaged over about 0.1 eV, so beside a steep edge they take in its tail.", "The rest of the states lies in shells that aren't named, such as most elements' outer s, or in no orbital, as between the atoms. Most metals' empty p shells aren't projected on, so their neighbours' counts and shares take in part of that weight.", "The d shell of La is wide enough to take in part of the neighbours' states, so its weight in the filled states and at the Fermi level can be too high.", "The f shell of La is empty in the free atom, so its count is mixed in from other states, and its weight in the filled states and at the Fermi level depends much on the projection.", "These states are calculated without spin–orbit coupling, which would split Os 5d."], "structure": {"cell": {"a": 4.515, "b": 4.256, "c": 8.471, "beta": 102.45}, "sites": [["La", "2e", 0.1048, 0.25, 0.207], ["Os", "2e", 0.379, 0.25, 0.6062], ["Ge", "2e", 0.4433, 0.25, 0.9021], ["Si", "2e", 0.8298, 0.25, 0.5014]], "relaxed_in": "r²SCAN", "starting_structure": "a calculated one from the Open Quantum Materials Database"}, "values": {"filled_shells": {"La 5d": {"electrons_per_atom": 2.2, "centre_eV": -2.67, "lower_mark_eV": -8.4, "upper_mark_eV": -0.5}, "La 4f": {"electrons_per_atom": 0.2, "centre_eV": -1.86, "lower_mark_eV": -5.8, "upper_mark_eV": -0.2}, "Os 5d": {"electrons_per_atom": 7.2, "centre_eV": -2.82, "lower_mark_eV": -5.7, "upper_mark_eV": -0.9}, "Ge 4s": {"electrons_per_atom": 1.4, "centre_eV": -8.74, "lower_mark_eV": -10.3, "upper_mark_eV": -4.9}, "Ge 4p": {"electrons_per_atom": 2.8, "centre_eV": -2.87, "lower_mark_eV": -6.6, "upper_mark_eV": -0.9}, "Si 3p": {"electrons_per_atom": 2.6, "centre_eV": -4.14, "lower_mark_eV": -7.9, "upper_mark_eV": -1.3}}, "states_at_the_fermi_level_per_eV_per_atom": 0.37, "mean_states_per_eV_per_atom_in_ranges_from_the_fermi_level": {"−1.5 to 0 eV": 0.63, "−0.3 to 0 eV": 0.4, "0 to 0.3 eV": 0.32, "0 to 1.5 eV": 0.42}, "shares_at_the_fermi_level_percent": {"La 5d": 29, "Os 5d": 29, "Ge 4p": 15, "Si 3p": 11, "La 4f": 6, "Ge 4s": 3, "the rest": 8}, "states_at_the_fermi_level_per_eV_per_atom_of_its_element": {"La 5d": 0.42, "La 4f": 0.085, "Os 5d": 0.42, "Ge 4s": 0.047, "Ge 4p": 0.22, "Si 3p": 0.16}}, "ground_state": {"method": "r²SCAN", "program": "our DFT code", "energy_above_hull_meV_per_atom": 0, "magnetic_order": "none"}, "notes_on_the_results": {"notes": ["Within 1.5 eV of the Fermi level the density of states, per eV and atom and averaged over about 0.1 eV, is highest (1.00) at −1.30 eV. Within 1.5 eV of the Fermi level it is lowest (0.28) at +0.95 eV."]}, "run_times": {"this_property": ["Our DFT code, r²SCAN single point with density of states (8 atoms, 320 k-points, 1,920-point k-mesh for the density of states): 47 s on 16 vCPUs (Intel Xeon)."]}}